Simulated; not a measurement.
{"formula": "Sr3InAlSi2", "space_group": "Imm2", "property": "relaxed structure and formation energy", "method": {"name": "r²SCAN", "program": "dft", "known_error": "On alloys and other crystals with few anions or none in our tests, it missed measured formation enthalpies by 0.05 eV per atom and volumes by 1.5% on average. Its competing phases and elements may have used any of our builds. Put on one zero, their energies agreed within 0.13 meV per atom in nine of ten, but about one magnetic run in fifty ended in another state."}, "notes": ["A learned potential took the relaxation's first steps, and DFT finished it. No distortion of lower symmetry was looked for, except any that an order of spins or orbitals brings, so the crystal may be unstable against one.", "The hull is built from a list of measured and predicted phases of these elements, in the same method. Most of those were relaxed by a learned potential and then loosely by DFT, which in a few left the potential's cell as it was.", "The states at the Fermi level are averaged over about 0.1 eV.", "A label such as Sr1 counts that element's sites, in the structure's order.", "Our list of phases has no other structure of this formula, so none was compared."], "structure": {"cell": {"a": 4.27, "b": 4.867, "c": 19.546}, "sites": [["Sr", "2a", 0, 0, 0], ["Sr", "2a", 0, 0, 0.3715], ["Sr", "2b", 0, 0.5, 0.6829], ["In", "2b", 0, 0.5, 0.2511], ["Al", "2b", 0, 0.5, 0.1149], ["Si", "2a", 0, 0, 0.546], ["Si", "2a", 0, 0, 0.8311]], "relaxed_in": "r²SCAN", "before_relaxation": {"source": "a calculated one from the Open Quantum Materials Database", "space_group": "Imm2", "cell": {"a": 4.271, "b": 4.854, "c": 19.609}, "sites": [["Sr", "2a", 0, 0, 0], ["Sr", "2a", 0, 0, 0.3724], ["Sr", "2b", 0, 0.5, 0.6825], ["In", "2b", 0, 0.5, 0.2514], ["Al", "2b", 0, 0.5, 0.1146], ["Si", "2a", 0, 0, 0.5453], ["Si", "2a", 0, 0, 0.8327]]}}, "values": {"formation_energy_eV_per_atom": -0.497, "energy_above_hull_meV_per_atom": 34, "cohesive_energy_eV_per_atom": 3.46, "band_gap_eV": 0.0, "states_at_fermi_level_per_eV_per_atom": 0.27, "unenhanced_sommerfeld_coefficient_mJ_per_K2_per_mol_of_atoms": 0.63, "density_g_per_cm3": 3.77, "volume_Å3_per_atom": 29.01, "magnetic_order": "none", "dimensions_of_bonding": 3, "is_polar": true, "nearest_neighbours_Å": {"Al–Si": 2.52, "In–Si": 2.65, "Sr–Si": 3.3, "Sr–Al": 3.31}, "neighbours": {"Sr1": "5 Si (1 at 3.30 and 4 at 3.36 Å), 2 Al at 3.31 Å and 8 Sr (4 at 4.10, 2 at 4.16 and 2 at 4.27 Å)", "Sr2": "5 Si (4 at 3.33 and 1 at 3.41 Å), 2 In at 3.39 Å and 4 Sr at 4.10 Å", "Sr3": "4 Al at 3.50 Å, 4 In at 3.50 Å, 4 Si (2 at 3.62 and 2 at 3.78 Å) and 6 Sr (2 at 4.16, 2 at 4.26 and 2 at 4.27 Å)", "In": "2 Si at 2.65 Å, 1 Al at 2.66 Å and 6 Sr (2 at 3.39 and 4 at 3.50 Å)", "Al": "2 Si at 2.52 Å, 1 In at 2.66 Å and 6 Sr (2 at 3.31 and 4 at 3.50 Å)", "Si1": "2 Al at 2.52 Å (116° apart) and 7 Sr (4 at 3.36, 1 at 3.41 and 2 at 3.62 Å)", "Si2": "2 In at 2.65 Å (108° apart) and 7 Sr (1 at 3.30, 4 at 3.33 and 2 at 3.78 Å)"}, "lowest_mixture_of_other_formulas": [{"formula": "Sr3Al2Si2", "space_group": "Immm", "share_of_atoms": 0.5, "formation_energy_eV_per_atom": -0.483, "structure_is_from": "the Materials Project"}, {"formula": "SrSi", "space_group": "Cmcm", "share_of_atoms": 0.286, "formation_energy_eV_per_atom": -0.547, "structure_is_from": "the Materials Project"}, {"formula": "SrIn2", "space_group": "P6_3/mmc", "share_of_atoms": 0.214, "formation_energy_eV_per_atom": -0.621, "structure_is_from": "the Materials Project"}], "energy_above_that_mixture_meV_per_atom": 34}, "notes_on_the_results": {"notes": ["The formation energy is relative to fcc Sr (ferromagnetic in r²SCAN, unlike the real metal; the moments lower that metal by about 8 meV per Sr atom), tetragonal In, fcc Al and diamond Si.", "No moments survive from a start with parallel spins.", "Its electrons could fill whole bands, but these overlap the next by at least 1.44 eV."]}, "run_times": {"relaxation_and_ground_state": ["The learned potential PET-MAD, first guess at the structure, which DFT may not use (7 atoms): 10 s on 4 vCPUs (AMD EPYC).", "r²SCAN single point, 4 runs (7 atoms): from 8 s (160 k-points, light settings) to 20 s (480 k-points) on 4 vCPUs (AMD EPYC), summing to 56 s.", "r²SCAN relaxation (7 atoms, 240 k-points, 6 steps): 8 s on 16 vCPUs (AMD EPYC).", "r²SCAN single point with band energies (7 atoms, 243 k-points, bands at 220 k-points): 10 s on 16 vCPUs (AMD EPYC).", "Together these used 9.2 vCPU-minutes."]}}